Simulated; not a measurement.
{"formula": "CdSnGeO5", "space_group": "C2/c", "property": "effective masses", "method": {"name": "r²SCAN without spin–orbit coupling or phonons, as the bare bands' conductivity masses, averaged over each edge's carriers at 300 K", "program": "The DFT code and BoltzTraP2 26.3.1", "known_error": "We have no test on bands as narrow as its holes', whose masses depend strongly on the functional, and whose real carriers often hop as small polarons, while in our tests the electrons' masses of 12 semiconductors were 8% off HSE06's."}, "notes": ["A carrier's mass is the harmonic mean over directions.", "The distance to the next band is the least at one k-point, among the states within 0.1 eV of the edge.", "Values are capped at 50 mₑ. A heavier mass is only rough, and the interpolation's noise can make it far too light.", "Coordinates of k are in the reciprocal axes of the conventional cell.", "The remaining notes are on the crystal's structure and ground state.", "The gap of an oxide of Zn, Cd, In or tetravalent Sn in r²SCAN is often half the real one."], "caution": "Some of these results are doubtful; see the notes after them.", "values": {"electron_mass_mₑ": 0.27, "electron_masses_by_direction_mₑ": {"along b": 0.26, "at 14° from [101]": 0.27, "at 9° from [10−1]": 0.3}, "electron_density_of_states_mass_mₑ": 0.27, "effective_density_of_conduction_states_at_300_K_per_cm3": 3.5e+18, "conduction_bottom_at": "Γ", "distance_to_the_next_conduction_band_eV": 3.47, "hole_mass_mₑ": 5.5, "hole_masses_by_direction_mₑ": {"along [10−1]": 2.7, "at 4° from [101]": 6.3, "along b": "over 50"}, "hole_density_of_states_mass_mₑ": 15, "effective_density_of_valence_states_at_300_K_per_cm3": 1.5e+21, "valence_top_at": "near k = (0.52, 0.05, −0.11)", "distance_to_the_next_valence_band_eV": 0.01}, "structure": {"cell": {"a": 6.799, "b": 8.938, "c": 7.343, "beta": 114}, "sites": [["Cd", "4e", 0, 0.3319, 0.25], ["Sn", "4a", 0, 0, 0], ["Ge", "4e", 0, 0.6781, 0.25], ["O", "4e", 0, 0.0883, 0.25], ["O", "8f", 0.1142, 0.2096, 0.6226], ["O", "8f", 0.1783, 0.4483, 0.9204]], "relaxed_in": "r²SCAN", "starting_structure": "a calculated one from the Alexandria database"}, "ground_state": {"method": "r²SCAN", "program": "dft", "energy_above_hull_meV_per_atom": 4, "magnetic_order": "none"}, "notes_on_the_results": {"notes": ["Holes, whose edge lies at a point near k = (0.52, 0.05, −0.11): 2.72 mₑ along [10−1], 6.26 at 4° from [101] and 53 along b, with a harmonic mean of 5.49. Their density-of-states mass, with all bands and valleys, is 15.1 mₑ. At the edge's own wavevector, the next band lies 0.24 eV lower. Among the states within 0.1 eV of the edge, that vertical distance falls to about 0.01 eV.", "HSE06 puts the valence top at zone-boundary point k = (0.5, 0.5, 0), so the holes' masses may differ from these."]}, "run_times": {"this_property": ["r²SCAN single point with band energies, 5 runs (16 atoms, 48 k-points): from 9 s (bands at 178 k-points) to 19 s (bands at 320 k-points) on 16 vCPUs, summing to 72 s.", "r²SCAN single point with band energies (16 atoms, 48 k-points, bands at 1 k-point): 11 s on 4 vCPUs (Intel Xeon).", "BoltzTraP2, band interpolation and Boltzmann transport (16 atoms, 6 bands, 525 irreducible k-points): 17 s on 4 vCPUs (AMD EPYC).", "Together these used 21 vCPU-minutes."]}}